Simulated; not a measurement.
{"formula": "InAl4Sb5", "space_group": "Imm2", "property": "vacancy", "of": {"defect": "Al vacancy", "site": ["Al", "4d", 0, 0.3975, 0.9989], "charge": 0}, "method": {"name": "r²SCAN+rVV10 supercell, relaxed in a fixed cell", "program": "dft", "known_error": "In 25 pure metals the vacancy's energy was 0.3 eV from the measured one on average and up to 1.1 eV off, and five vacancies other than O's in compounds with a gap were 0.2 to 1.1 eV too low; no alloy or metallic compound was checked, and of magnetic compounds only two oxides, whose O vacancies were 0.3 and 0.9 eV too high."}, "notes": ["It is in a supercell of 60 atoms that repeats every 13.2 Å.", "In the compound the chemical potential of Al is at most its element's, and wherever it is lower, the vacancy costs less by as much.", "This functional tends to spread holes that may really be localised, with a distortion and a deep level, and no starting structure was made to localise a single one.", "Only the neutral defect was calculated, though in a crystal with a gap a charged one may cost less.", "An element's sites are numbered in the order in which the structure lists them.", "The values leave out spin–orbit coupling.", "The remaining notes are on the crystal's structure and ground state.", "The gap in r²SCAN+rVV10 is typically 20 to 30% too narrow, by our tests.", "With spin–orbit coupling a gap in r²SCAN+rVV10 is usually too narrow, so it needn't be nearer the real one than the gap without."], "caution": "Some of these results are doubtful; see the notes after them.", "structure": {"cell": {"a": 4.401, "b": 22.021, "c": 6.23}, "sites": [["In", "2a", 0, 0, 0], ["Al", "4d", 0, 0.2021, 0.0005], ["Al", "4d", 0, 0.3975, 0.9989], ["Sb", "2b", 0, 0.5, 0.2244], ["Sb", "4d", 0, 0.1053, 0.2564], ["Sb", "4d", 0, 0.3, 0.2548]], "relaxed_in": "r²SCAN+rVV10", "starting_structure": "a calculated one, made by putting other elements into a structure from the Materials Project or the Crystallography Open Database and relaxing it with the learned potential PET-OMat"}, "values": {"formation_energy_with_its_atom_put_in_its_element_eV": 2.86, "the_same_with_no_atom_moved_eV": 3.19, "element_as": "fcc Al (space group Fm-3m)", "change_of_net_moment_muB": null}, "ground_state": {"method": "r²SCAN+rVV10", "program": "dft", "energy_above_hull_meV_per_atom": 3, "magnetic_order": "none"}, "notes_on_the_results": {"notes": ["Of the sites that DFT relaxed, the cheapest is Al2.", "Relaxing moves the nearest atoms: 4 Sb by 0.21 to 0.38 Å inwards.", "It has a moment of 0.79 μB. This cell's electrons don't divide between the spins in whole numbers, as a lone defect's would, so its moment is unsure. The crystal's gap in r²SCAN+rVV10 is 1.28 eV, and the vacancy leaves 3.0 holes in the valence band or near it. Electrons or holes crowd the band of so small a cell, and an estimate of that, 0.05 eV, has been taken off the energy.", "A learned potential (PET-OMat) gave DFT its first guesses, and found no other low minimum by pushing the atoms around this vacancy. From the undistorted crystal, DFT reached the same energy. 14 further starting structures for DFT had a new bond between two of the vacancy's anions, or one anion moved into the empty site. Those gave no clearly lower form. Also relaxed: Al2 from a starting structure with an anion in the empty site, 0.06 eV higher (its largest move is Sb's 2.35 Å and its shortest new contact is Sb–Sb at 2.87 Å); Al1 from its first guess, 0.15 eV higher (its largest move is Sb's 0.35 Å); Al1 from a starting structure with an anion in the empty site, 0.56 eV higher (its largest move is Sb's 2.33 Å and its shortest new contact is Sb–Sb at 2.87 Å); Al2 from a starting structure with an anion in the empty site, 0.66 eV higher; Al1 from a starting structure with an anion in the empty site, 0.98 eV higher; Al2 from a starting structure with an anion in the empty site, 1.07 eV higher."]}, "run_times": {"this_property": ["The learned potential PET-OMat, relaxations of a supercell with a vacancy (59 atoms, 2 defect positions): 31 s on 16 vCPUs (Intel Xeon).", "r²SCAN+rVV10 relaxation in a fixed cell, 37 runs (4 k-points): from 26 s (60 atoms, 4 steps) to 74 s (59 atoms, spin-polarised, 5 steps) on 16 vCPUs (AMD EPYC), summing to 33 min.", "r²SCAN+rVV10 single point, 41 runs (59 atoms, spin-polarised): from 23 s to 93 s (both of those: 4 k-points) on 16 vCPUs (AMD EPYC), summing to 33 min.", "r²SCAN+rVV10 single point, 2 runs (10 atoms): 10 s (24 k-points) and 15 s (48 k-points) on 4 vCPUs (AMD EPYC).", "Together these used 18 vCPU-hours.", "Its runs, timed or not, include those on the perfect crystal, but not any shared ones behind its element's energy."]}}